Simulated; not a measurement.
{"property": "XPS core-level shifts at a defect", "host": "silicon", "formula": "Si", "space_group": "Fd-3m", "defect": "B on a site of Si next to Sn on a site of Si", "symbol": "B_Si–Sn_Si(-1)", "charge": -1, "series": ["Core-level shifts of B in silicon", "Core-level shifts of Sn in silicon", "Core-level shifts of the host's atoms around a guest on a site of Si next to Sn on a site of Si in silicon"], "method": "Every value is calculated by DFT, and not measured, in the plane-wave PAW program VASP 6.6.1. The cell has 216 sites, on a lattice from r²SCAN in our DFT code, with one mean-value k-point, a cutoff of 320 eV and the PAW files B_GW, Si_GW and Sn_d. The start is the lowest state of this charge in an earlier search of many sites, shapes and spins, in r²SCAN and HSE06. Its relaxation is in the meta-GGA r²SCAN, as a closed shell. That state's bonds, charges and core levels are used to choose at most three atoms, within 5.5 Å of the defect. On that structure, r²SCAN, the screened hybrid HSE06 and the GGA PBEsol give each one's binding energy as the difference of two total energies (ΔSCF), without and with a whole core hole. Its electron leaves the cell, the valence electrons relax, and the atoms and the other core electrons are held. The hole has no spin, and there is no spin–orbit coupling. Such an energy holds a constant of the PAW file, so only its shift is given, from a reference in the same supercell. Our own code aligns each cell with the perfect one by its far atoms' core levels, and takes out the potential of a charged defect's images, as Kumagai and Oba's point charges (Phys. Rev. B 89, 195205) in the crystal's calculated static permittivity. The warm-ups start from neutral atoms' density, which in a charged cell draws a harmless warning from VASP's mixer (BRMIX).", "definitions": "A positive shift is to a higher binding energy. It's that between two peaks of one sample, with one Fermi level, in the limit of few defects. A defect that moves the Fermi level also moves all the peaks together, which isn't counted. A charged defect's own potential is counted, with no screening by free carriers or by a nearby defect of the other sign. The initial-state part is from the Kohn–Sham core level in the ground state, and the screening part is the rest, which is negative where the electrons screen the hole better than at the reference. The final state is the one that an SCF with a closed shell reached, and there are no satellites, widths or intensities. Few atoms lie beside a dilute defect, so a shift doesn't show that its peak could be seen. A small v is a vacancy.", "lab_check": "This method missed its lab check, whose mark was a mean miss of 25%. On 36 shifts of a host's atom with one or two known bonds changed, r²SCAN's mean miss was 0.63 eV, or 56% of the measured shifts' mean size (59% in HSE06 and 52% in PBEsol). Of the 34 that were measured at 0.3 eV or more, it gave 33 the right sign and 1 almost no shift, but it gave the smaller shift of Si–H in silicon the wrong sign. All are lines of O, C, Si, Ge or As, so no metal's line was checked, and none was measured at a lone defect in a bulk crystal. They are of the same bond at a surface, at an interface or in a film, where its strain, screening and charge differ. Our shift was too large in 13 of the 14 where our defect was charged (mostly O–H), and too small in 15 of the 22 where it was neutral. On 6 shifts between two forms of a guest, mostly in heavily doped or implanted samples, r²SCAN's mean miss was 2.55 eV (89%), with every sign right. Most of that miss is from two shifts in SiO₂ between forms of opposite charge, which it made about 2.5 times too large.", "known_error": "In our tests in r²SCAN, a cell about twice as large moved 35 shifts at 16 charged defects by a mean 0.02 eV (1.5% of their mean size) and at most 0.08, and 12 shifts at 6 neutral ones by a mean 0.04 eV (6%) and at most 0.15, at a deep defect in silicon. A cutoff of 600 eV with harder PAW files for the light elements moved 20 shifts by a mean 0.01 eV (0.7%). Like atoms' core levels in the perfect cells differ by up to 0.04 eV, and mostly by under 0.01, so a shift of under 0.1 eV means little. Searching 61 defects again, with three times the random moves, found a lower state at 7 of their 183 stable charges (4%).", "notes": ["With one k-point, atoms that should be alike beside a deep defect in silicon can differ in their places and shifts, and the most shifted of them is the one given. ", "In our test on one pair of gas molecules, the frozen core of this PAW file for B made the B 1s shift 7% larger than all-electron ΔSCF's in PySCF.", "In our tests on a few gas molecules, the frozen core of this PAW file for Si made Si 2p shifts about 10% larger than all-electron ΔSCF's in PySCF with bonds to F or Cl, and about 20% with bonds to O."], "lines": [{"line": "B 1s", "atom": "B1", "which": "the defect's own B", "neighbours_in_r²SCAN": "3 Si at 2.06 Å and 1 Sn at 2.29 Å", "against": "the line of B_Si(-1) in the same crystal", "shift_eV": {"r²SCAN": -0.11, "HSE06": -0.12, "PBEsol": -0.1}, "agreement_between_methods": "The three methods don't settle the sign, as at least one is within 0.1 eV of zero. They span 0.02 eV, or 18% of their mean size.", "parts_in_r²SCAN_eV": {"initial_state": -0.05, "screening": -0.06}, "alignment_and_images_included_in_r²SCAN_eV": 0.03, "reference_sites_in_r²SCAN": [{"neighbours": "4 Si at 2.08 Å"}]}, {"line": "Sn 3d", "atom": "Sn2", "which": "the defect's own Sn", "neighbours_in_r²SCAN": "1 B at 2.29 Å and 3 Si at 2.56 Å", "against": "the line of Sn_Si(0) in the same crystal", "shift_eV": {"r²SCAN": -0.4, "HSE06": -0.4, "PBEsol": -0.36}, "agreement_between_methods": "The three methods agree on the sign. They span 0.04 eV, or 10% of their mean size.", "parts_in_r²SCAN_eV": {"initial_state": -0.42, "screening": 0.02}, "alignment_and_images_included_in_r²SCAN_eV": -0.24, "reference_sites_in_r²SCAN": [{"neighbours": "4 Si at 2.53 Å"}]}, {"line": "Si 2p", "atom": "Si8", "which": "the Si whose bonds the defect changes most, or one of several such, which is on or near a site of its own, 2.6 Å from the nearest part of the defect", "neighbours_in_r²SCAN": "3 Si at 2.34 to 2.35 Å and 1 Sn at 2.56 Å", "against": "the line of Si in the perfect crystal", "shift_eV": {"r²SCAN": -0.49, "HSE06": -0.49, "PBEsol": -0.45}, "agreement_between_methods": "The three methods agree on the sign. They span 0.04 eV, or 8% of their mean size.", "parts_in_r²SCAN_eV": {"initial_state": -0.43, "screening": -0.06}, "alignment_and_images_included_in_r²SCAN_eV": -0.21, "reference_sites_in_r²SCAN": [{"neighbours": "4 Si at 2.36 Å"}]}], "structure_in_r²SCAN": {"shape": "One B lies on a 4-fold site of Si, with 3 Si at 2.06 Å and 1 Sn at 2.29 Å. One Sn lies on a 4-fold site of Si, with 1 B at 2.29 Å and 3 Si at 2.56 Å. Those two atoms are 2.29 Å apart.", "largest_force_eV_per_Å": 0.01, "triplet_above_the_closed_shell_at_this_structure_and_k_point_eV": 1.07, "nearest_and_most_shifted_atoms": {"columns": "atom, x, y and z (Å from the defect's middle), and initial-state shift (eV; B 1s, Si 2p and Sn 3d) from its own site in the perfect crystal, or for one of the defect's own atoms from its reference", "rows": ["B1 0.663 0.662 -0.662 -0.05", "Sn2 -0.662 -0.662 0.662 -0.42", "Si3 1.786 -0.643 -1.785 -0.36", "Si4 1.786 1.786 0.643 -0.36", "Si5 -0.643 1.786 -1.785 -0.36", "Si6 -2.231 -2.231 -0.617 -0.43", "Si7 -2.231 0.618 2.231 -0.43", "Si8 0.618 -2.230 2.231 -0.43", "Si9 3.240 3.240 -0.533 -0.36", "Si10 3.240 0.533 -3.240 -0.36", "Si11 0.533 3.240 -3.240 -0.36", "Si12 -2.118 0.557 -3.209 -0.28", "Si13 -2.118 3.210 -0.557 -0.28", "Si14 3.210 -2.118 -0.557 -0.28", "Si15 0.557 -2.118 -3.209 -0.28", "Si16 3.210 0.557 2.118 -0.28"]}, "references": {"B_Si(-1)": "One B lies on a 4-fold site of Si, with 4 Si at 2.08 Å.", "Sn_Si(0)": "One Sn lies on a 4-fold site of Si, with 4 Si at 2.53 Å."}, "primitive_cell_Å": ["0.0000 2.7221 -2.7221", "-2.7221 -2.7221 0.0000", "0.0000 2.7221 2.7221"], "supercell_matrix": [[-3, -6, -3], [-3, 0, 3], [-3, 0, -3]], "nearest_image_Å": 16.3}, "run_times": ["r²SCAN relaxation in VASP, with core levels and a triplet's single point, 3 runs (216 atoms): 567 to 920 s each on 16 vCPUs (AMD EPYC, Intel Xeon).", "r²SCAN relaxation of the perfect cell in VASP, with core levels and Bader charges (216 atoms): 466 s on 16 vCPUs (AMD EPYC).", "r²SCAN single point in VASP, and its Bader charges in critic2 (216 atoms): 447 s on 16 vCPUs (Intel Xeon).", "r²SCAN single points without a core hole and with each, in VASP, from a semilocal warm-up, 4 runs (216 atoms): 488 to 1,166 s each on 16 vCPUs (AMD EPYC, Intel Xeon).", "HSE06 single point without a core hole, in VASP, from a semilocal warm-up, 4 runs (216 atoms): 886 to 1,424 s each on 16 vCPUs (AMD EPYC).", "HSE06 single point with a core hole, in VASP, from a semilocal warm-up, 6 runs (216 atoms): 870 to 1,675 s each on 16 vCPUs (AMD EPYC, Intel Xeon).", "PBEsol single points without a core hole and with each, in VASP, from a semilocal warm-up, 4 runs (216 atoms): 297 to 709 s each on 16 vCPUs (AMD EPYC).", "PBEsol single point without a core hole, in VASP, from a semilocal warm-up (216 atoms): 156 s on 16 vCPUs (AMD EPYC)."]}